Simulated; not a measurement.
{"formula": "S8O", "space_group": "Pca2_1", "property": "orbital make-up of the electronic states", "method": {"name": "r²SCAN+rVV10, with Löwdin's projections of the states", "program": "our DFT code", "known_error": "In our tests on 61 crystals, our DFT code and VASP agreed within 0.05 eV on a centre and 1 point on a share nine times in ten, but another choice of orbitals often changes a share by 10 to 60% of itself, and typically moves a centre by 0.1 eV, or by 0.3 for an early metal's d and 0.7 for a metal's p."}, "notes": ["Our DFT code projects the states on free atoms' orbitals, made orthogonal by Löwdin's method, and our own script averages over energy, so counts and shares are approximate.", "A shell's centre is the mean energy of the middle 80% of its filled states, over all its element's atoms, and its marks are the means around their 10% and 90% points. Its count includes its share of the bonds, so a formally empty shell has one too.", "What a shell has below the lowest energy that is counted, as in the 2s bands of N, O and F, is left out, so its count can be short.", "Energies are from the valence-band top, and states are counted down to −12 eV. A shell may have gaps between its marks, so its centre is a mean and needn't be a level. Weight in a distant band can pull a mark far out, and the centre too.", "The shares of the highest filled and the lowest empty state are means over any states that are degenerate with them. Those within 0.3 eV can differ, since a flatter band nearby can outweigh that state.", "The rest of the states lies in shells that aren't named, such as most elements' outer s, or in no orbital, as between the atoms.", "The remaining notes are on the crystal's structure and ground state.", "In a crystal of molecules, the gap in r²SCAN+rVV10 was typically 35 to 45% narrower than by G₀W₀ in our tests."], "values": {"filled_shells": {"S 3p": {"electrons_per_atom": 3.7, "centre_eV": -3.04, "lower_mark_eV": -6.8, "upper_mark_eV": -0.4}, "O 2p": {"electrons_per_atom": 4.7, "centre_eV": -3.92, "lower_mark_eV": -6.6, "upper_mark_eV": -1.2}}, "shares_within_0.3_eV_of_the_valence_band_top_percent": {"S 3p": 88, "O 2p": 5, "the rest": 6}, "shares_within_0.3_eV_of_the_conduction_band_bottom_percent": {"S 3p": 76, "O 2p": 5, "the rest": 19}, "shares_of_the_highest_filled_state_percent": {"S 3p": 88, "O 2p": 6, "the rest": 6}, "shares_of_the_lowest_empty_state_percent": {"S 3p": 76, "O 2p": 5, "the rest": 19}}, "structure": {"cell": {"a": 13.177, "b": 8.01, "c": 7.91}, "sites": [["S", "4a", 0.0214, 0.0275, 0], ["S", "4a", 0.0311, 0.5342, 0.4914], ["S", "4a", 0.0915, 0.1406, 0.5696], ["S", "4a", 0.093, 0.3235, 0.3882], ["S", "4a", 0.121, 0.4524, 0.9201], ["S", "4a", 0.1457, 0.986, 0.1382], ["S", "4a", 0.2043, 0.5668, 0.0969], ["S", "4a", 0.2353, 0.8135, 0.9755], ["O", "4a", 0.1809, 0.8092, 0.8117]], "relaxed_in": "r²SCAN+rVV10", "starting_structure": "a measured one from the Crystallography Open Database"}, "ground_state": {"method": "r²SCAN+rVV10", "program": "our DFT code", "energy_above_hull_meV_per_atom": 48, "magnetic_order": "none"}, "run_times": {"this_property": ["Our DFT code, r²SCAN+rVV10 single point with density of states (36 atoms, 36 k-points, 245-point k-mesh for the density of states): 2.4 min on 16 vCPUs (Intel Xeon)."]}}